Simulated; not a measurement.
{"formula": "Ca3Al2P4", "space_group": "C2/c", "property": "point defect", "of": {"defect": "P on Al's site"}, "method": {"name": "r²SCAN supercell at one k-point, searched from several starting structures in PBEsol, corrected for its size, and set against HSE06's band edges", "program": "VASP 6.6.1, with our DFT code for the band edges and the permittivity, and pydefect 0.10.1 for the correction", "known_error": "This sort of defect wasn't checked systematically, but donors' levels deeper than 0.1 eV were 0.4 eV from measured ones on average, and anion vacancies' 0.6 eV; formation energies were 0.5 eV off for Schottky and Frenkel pairs, nearly all in halides, and a like calculation of neutral oxygen vacancies was 0.8 eV off."}, "notes": ["Charges from +2 to −2 were calculated, in a supercell of 54 atoms whose images lie 9.8 Å apart. There, at one mean-value k-point, away from Γ, VASP relaxed 20 defect structures with PBEsol, and then, with r²SCAN, the best at each charge that the defect held. A relaxation stops, often at its first step in the second functional, once it is predicted to gain under 4 meV more in the first or 8 meV in the second, and that gain is counted. One that runs out of steps may have up to 50 meV left. The size correction (after Kumagai and Oba) uses a static permittivity of 14 to 22 by axis.", "Only the nearest neighbours are listed, so longer bonds may be left out.", "The remaining notes are on the crystal's structure and ground state.", "The gap in r²SCAN is typically 20 to 30% too narrow, by our tests."], "structure": {"cell": {"a": 12.631, "b": 9.821, "c": 6.46, "beta": 90.39}, "sites": [["Ca", "4e", 0, 0.0986, 0.25], ["Ca", "8f", 0.1206, 0.3708, 0.972], ["Al", "8f", 0.2037, 0.124, 0.5892], ["P", "8f", 0.1136, 0.3281, 0.4765], ["P", "8f", 0.1558, 0.0859, 0.9359]], "relaxed_in": "r²SCAN", "starting_structure": "a calculated one from the Materials Project"}, "values": {"host_band_gap_eV": 1.93, "stable_charges": [2, 0, -2], "further_charges_may_be_stable": true, "transition_levels": [{"charges": "+2/0", "above_valence_band_eV": 0.75, "below_conduction_band_eV": 1.18}, {"charges": "0/-2", "above_valence_band_eV": 1.41, "below_conduction_band_eV": 0.52}], "formation_energy_with_fermi_level_at_valence_band_top_eV": {"+2": 0.07, "+1": 0.85, "0": 1.57, "-1": 3.09, "-2": 4.39}, "formation_energy_with_fermi_level_in_mid_gap_eV": 1.57, "growth_for_these_energies": {"favours_the_defect": "most", "chemical_potentials_from_elements_at_0_K_eV": {"P": -0.24, "Al": -1.25}, "in_equilibrium_with": ["solid AlP from the Materials Project", "solid Ca₅P₈ from the Materials Project"]}, "opposite_growth": {"chemical_potentials_from_elements_at_0_K_eV": {"P": -1.8, "Al": 0.0}, "in_equilibrium_with": ["elemental Al", "solid Ca₃AlP₃ (structure by analogy)"], "adds_to_formation_energy_eV": 2.82}, "capture_of_a_carrier": {"charge_before": 2, "captures": "electron", "zero_phonon_line_eV": 1.14, "relaxation_energy_eV": 0.45, "mean_phonon_energy_meV": 29, "huang_rhys_factor": 15.2, "classical_barrier_to_nonradiative_capture_eV": 0.27, "emission_peak_if_radiative_eV": 0.69, "emission_width_at_300_K_eV": 0.38}}, "ground_state": {"method": "r²SCAN", "program": "our DFT code", "energy_above_hull_meV_per_atom": 0, "magnetic_order": "none"}, "notes_on_the_results": {"notes": ["Aligned by the mean electrostatic potential, HSE06's valence-band top lies 0.26 eV below r²SCAN's, and its conduction-band bottom 0.11 eV above r²SCAN's, whose gap is 1.56 eV with the supercell's settings. Unless it is said below, a deep level stays put while those edges move, so its depth changes by that edge's shift.", "The level (+2/0) takes more than one electron at once, but there the charge +1 lies 0.03 eV higher, so near that a negative U isn't shown. The level (0/−2) takes more than one electron at once (negative U), and there the charge −1 lies 0.11 eV higher.", "At a charge of +2, it has 4 P at 2.18 to 2.22 Å, where Al had 4 P at 2.35 to 2.41 Å. At a charge of 0, it has 3 P at 2.17 to 2.26 Å, where Al had 4 P at 2.35 to 2.41 Å (of which 1 P is now 3.03 Å away), and lies 0.3 Å off the site. At a charge of −2, it has 2 P at 2.20 Å and 1 Al at 2.65 Å, where Al had 4 P at 2.35 to 2.41 Å (of which 2 P are now 3.50 to 4.12 Å away), and lies 1.8 Å off the site.", "At a charge of +2 the defect can capture an electron from the conduction-band bottom, which frees 1.14 eV. The atoms then move, by 2.8 amu^½ Å in mass-weighted distance, and give 0.45 eV to phonons, so the emission peaks at 0.69 eV. Of that relaxation, 0.10 eV is the correction for the cell's size, mostly for the ions' polarisation beyond it. The motion and its forces are only those within the cell. By the forces that set off that motion, the phonons' mean energy is 29 meV, and so the Huang–Rhys factor is 15. That makes the band 0.27 eV wide at half its height in the cold, and 0.38 eV at 300 K. The two states' parabolas cross 0.27 eV up, which is the classical barrier to capture without light. Any error in HSE06's gap passes into these energies. This capture is at the level (+2/+1), 0.79 eV above the valence-band top and 1.14 eV below the conduction-band bottom. That isn't among the levels above, since the state at a charge of +1 misses being stable by 0.03 eV where it comes nearest. In that state, with one unpaired electron and 55% of the atoms' spin on two P, it has 4 P at 2.20 to 2.55 Å, where Al had 4 P at 2.35 to 2.41 Å. Stiff modes rule the phonons' mean energy, so the Huang–Rhys factor is a lower bound. In our tests in GaN, this method's emission peaks were 0.15 to 0.9 eV too low."]}, "run_times": {"this_property": ["Our DFT code, r²SCAN single point (18 atoms, 24 k-points): 9 s on 4 vCPUs (Intel Xeon Platinum 8375C).", "Our DFT code, HSE06 single point with band energies (18 atoms, 36 k-points, bands at 1 k-point): 3.3 min on 16 vCPUs (AMD EPYC).", "Our DFT code, r²SCAN single point with band energies (18 atoms, 50 k-points, bands at 4 k-points): 17 s on 4 vCPUs (Intel Xeon 6975P-C).", "Our DFT code, r²SCAN DFPT Γ-point phonons, permittivity and Born charges with their ground state (18 atoms, 48 k-points, further k-points of its own for the field's response): 5.5 min on 4 vCPUs (Intel Xeon 6975P-C).", "pydefect, finite-size charge corrections, 20 runs: 2 to 3 s each on 4 vCPUs (AMD EPYC), summing to 55 s.", "Its runs, timed or not, include those on the perfect crystal, and any on an element, but not those behind its hull of competing phases."]}}